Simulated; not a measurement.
{"formula": "La4PtBr5", "space_group": "P-1", "property": "magnetic ground state among collinear orders", "method": {"name": "r²SCAN+rVV10", "program": "dft", "known_error": "On insulators without a U in our tests, it told rightly whether a magnet has a net moment or is an antiferromagnet in 124 of 135, missed measured ordered moments by 0.4 μB on average, and gave an order to 9 of 22 that really have none. Its competing phases and elements may have used any of our builds. Put on one zero, their energies agreed within 0.13 meV per atom in nine of ten, but about one magnetic run in fifty ended in another state."}, "notes": ["The moments are spins alone, and a site's is that within a sphere whose radius is about 0.4 of its atom's shortest bond.", "A label such as La1 counts that element's sites, in the structure's order.", "The values with spin–orbit coupling rest on a further run, with no atom moved and the spins started along c. All the others leave it out."], "caution": "Some of these results are doubtful; see the notes after them.", "structure": {"cell": {"a": 8.181, "b": 8.666, "c": 10.091, "alpha": 115.07, "beta": 101.01, "gamma": 91.61}, "sites": [["La", "2i", 0.0723, 0.1772, 0.3541], ["La", "2i", 0.2407, 0.2246, 0.0033], ["La", "2i", 0.2607, 0.7786, 0.0033], ["La", "2i", 0.3955, 0.8232, 0.6461], ["Pt", "1a", 0, 0, 0], ["Pt", "1d", 0.5, 0, 0], ["Br", "1c", 0, 0.5, 0], ["Br", "1e", 0.5, 0.5, 0], ["Br", "2i", 0.1611, 0.547, 0.6658], ["Br", "2i", 0.1684, 0.1192, 0.6658], ["Br", "2i", 0.3304, 0.9002, 0.3419], ["Br", "2i", 0.3362, 0.4422, 0.3419]], "relaxed_in": "r²SCAN+rVV10", "starting_structure": "a calculated one from the Alexandria database"}, "values": {"magnetic_order": "antiferromagnetic", "kind_of_order_is_decided_in_this_method": true, "net_moment_μB_per_formula_unit": 0.0, "site_moments_μB": {"La1": [0.2, -0.2], "La4": [0.22, -0.22]}, "with_spin_orbit": {"sizes_of_spin_moments_μB": {"La": {"from": 0.0, "to": 0.22}}}, "without_it_on_the_same_k_points": {"sizes_of_spin_moments_μB": {"La": {"from": 0.0, "to": 0.22}}}, "list_of_orders_from_another_structure_or_filling": [{"order": "spins opposed in none of the La–La pairs at 4.03 Å, none at 5.44 Å and all at 6.35 Å", "energy_meV_per_magnetic_atom": -2.8}, {"order": "spins opposed in none of the La–La pairs at 4.03 Å, all at 5.44 Å and none at 6.35 Å", "energy_meV_per_magnetic_atom": -0.8}, {"order": "the ground state's order (spins opposed in half of the La–La pairs at 4.03 Å, half at 5.44 Å and half at 6.35 Å)", "energy_meV_per_magnetic_atom": -0.3}, {"order": "parallel spins", "energy_meV_per_magnetic_atom": 0}]}, "ground_state": {"method": "r²SCAN+rVV10", "program": "dft", "energy_above_hull_meV_per_atom": 6}, "notes_on_the_results": {"notes": ["By their coarse meshes of k-points, the list's energies can be several meV off.", "The runs in the list of orders had another structure, spin state or filling of the orbitals than the ground state, so their energies don't measure the coupling of its spins.", "The crystal's relaxation began in space group C2/m with 10 atoms in the primitive cell, and didn't keep that symmetry.", "Spins are parallel out to 3.83 Å, and opposed in all of the La1–La4 pairs at 4.35 Å and in all of the La1–La1 pairs at 5.32 Å. The spins form (1 −1 1) layers 2.5 to 2.9 Å apart, two up and two down.", "This is the lowest state found from 15 collinear starts. The list's distances and energies, per magnetic atom, are from rougher runs with fewer k-points, on the structure to which parallel spins first relaxed. With the two compared states relaxed and with the full k-points, this state lies 7.4 meV per magnetic atom below parallel spins. The order that is lowest in the list ends 30 meV per magnetic atom above this one. It seems to lack the change of structure that this one has. So that difference may be no coupling of the spins, and the pattern of the opposed spins is in doubt. The list leaves out further states, from +1.0 up. The atoms that count as magnetic here are half of the La.", "Parallel spins gain 27 meV per magnetic atom by a distortion that changes the crystal's symmetry, to which an opposed order led, and the comparison allows for that.", "The ground state's band edges weren't searched for again with spin–orbit coupling, so its gap with that may be too wide.", "In r²SCAN+rVV10, a gap as narrow as this crystal's is often half the real one, or less."]}}